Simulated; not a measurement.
{"step": "Rh(EtCp)(CO)2* → Rh(CO)2* + (EtCp)*", "covered_by": "NH*, 9 in the cell, or 5.7 a nm²", "abbreviations": {"EtCp": "ethylcyclopentadienyl, C7H9"}, "face": "Rh(111)", "about": "Part of a network of reactions for the thermal atomic layer deposition of Rh on itself. The slab was cut from the crystal at rev-vdW-DF2's lattice (a = 3.811 Å), and is 6.6 Å thick, with its lowest 50% of atoms held. In rev-vdW-DF2's tests of this slab with Cl, CO and an adatom, a finer k-mesh than the energies' moved an energy of adsorption by up to 0.01 eV (0.6%), a wider cell (where the site was the same) by 0.04 eV (2.1%), and more held layers by 0.06 eV (3.0%), where the percentages are of those energies' mean size. The clean slab has no moment in rev-vdW-DF2, but r²SCAN+rVV10 has a magnetic state that is 3 meV an atom lower, which isn't used.", "method": "Plane-wave PAW DFT in our DFT code. rev-vdW-DF2 made the structures and vibrations, from starts that learned potentials proposed, and r²SCAN+rVV10, optB88-vdW and RPBE are single points on those structures. optB88-vdW is close kin to rev-vdW-DF2, so their agreement shows little. RPBE has no dispersion, so it binds large fragments too weakly, to the slab and to each other. A star marks what is adsorbed. Energies are electronic, with no zero-point energy unless they say so. PET-MAD ran with D3 dispersion. The slab is Rh100, with its lowest 50 atoms held, in a cell of 1.57 nm² by 27.5 Å, with a dipole correction. Its k-mesh is 2×2 shifted for structures and 3×3 for energies, which are extrapolated from a Gaussian smearing of 0.2 eV. Each energy had a search for lower electronic states. rev-vdW-DF2's also tested for a magnet, and the other methods have spin only where it found one. In a bond or a structure the slab's atoms are marked (s) and the layer's (l), and z is from the slab's highest atom under the layer alone. Atoms count as bonded within 1.22 times the sum of their covalent radii plus 0.1 Å, and hollows of different stacking aren't told apart. Wavenumbers are with the slab held still, so by the reduced mass the stretch of a bond to one of its atoms is too low, by up to about half where that atom is much the lighter. The layer is held still too, so the stretch of a heavy atom's bond to one of its light atoms can be several times too low. The layer's copies are spectators, and whatever the equation names is added to them. Every structure has that same count, which stay whole on the slab but are arranged anew, and its energy is taken against the layer alone, as its own search arranged it, which needn't be the lowest way. What is added can squeeze the spectators into the rest of a small cell, which can cost more than on a wide face at this coverage. Only a metal atom that is added, bare or in a complex, may bond to spectators, and not if one of its ligands is their like. Any other bond to one counts as another species, and so as another step. Whether such a layer would form, or last at a process's temperature, isn't tested here. Each reactant and product is at its lowest found, in a cell of its own with the whole layer. But Rh(EtCp)(CO)2* was sought by landing the free molecule, so a lower form may lie behind a barrier. A path may pass through such a form, and the values still count from the given one.", "the_layer_alone_in_rev-vdW-DF2": {"copies_by_their_bonds": {"N to 3 Rh": 9}}, "search": "The learned potential PET-MAD began 64 scans, and refined the lowest. DFT tried 2 of its lowest paths, and a lower one may exist. Moves between sites, of the spectators too, are taken to be faster than the step.", "known_errors": ["Against 15 barriers of small molecules on Ru, Rh, Ir and NiAl, derived from measurements (three are those of functionals that match molecular beams, one of them RPBE), the mean absolute error was 0.41 eV (46% of the mean size) in rev-vdW-DF2, 0.50 (55%) in r²SCAN+rVV10, 0.35 (39%) in optB88-vdW and 0.16 (18%) in RPBE. On average rev-vdW-DF2 put the 7 from the gas 0.56 eV (77%) too low, the 5 splittings on the surface 0.29 eV (31%) too low and the 3 recombinations 0.28 eV (22%) too high. In rev-vdW-DF2, 29 differences between them of over 0.2 eV (0.87 on average) were 58% off, and 86% had the right sign. So rev-vdW-DF2 missed our pass mark (0.2 eV and 25%, with differences under 50% off and 85% right in sign). RPBE met it. Trends between faces are barely tested. No measured case had a halogen, a precursor or a large ligand, or was on Mo or a silicide.", "In all 26 whole reactions that were checked against tabulated enthalpies (of metal halides, carbonyls and RuO₄), all four methods put the way from the gaseous precursor to the film too far uphill, by a mean 1.6 to 1.9 eV a molecule (47% to 57% of the mean size). Their spread doesn't show this error, and how it's shared among the steps is unknown.", "That check is of clean faces. Among spectators only two values were checked, water's binding among O on Ru and CO's barrier to burning among O on Rh (with 0.44 of a layer, against the measured 0.5), and the mean absolute error was 0.18 eV (20% of the mean size) in rev-vdW-DF2, 0.33 (37%) in r²SCAN+rVV10, 0.18 (21%) in optB88-vdW and 0.27 (30%) in RPBE. These are too few for a pass.", "A lower arrangement may exist. A fragment that is no step's reactant has seldom had such a start.", "Of 161 random states and tops on covered faces, a search twice as long from another seed found one lower by over 0.1 eV for 29 (18%), by 1.12 eV at most, and only a higher one for 25. It found one for 1 of the 2 that had none.", "In 14 random cases with no spin in the narrower cells, VASP's r²SCAN+rVV10 gave the saddles' heights over their two ends within 0.008 eV of this program's on average (1.0% of their mean size), and 0.04 eV at worst."], "outcome": "The top is a saddle that was converged on DFT's forces, with a negative curvature along its mode. DFT relaxations from its two sides gave the structures before and after it. Those could stop at 0.05 eV/Å, so either may be a shelf and no true minimum. It's the highest point of a path of several stages, not all of which DFT followed.", "top_above_the_reactants_eV": {"covered": {"rev-vdW-DF2": 1.44, "r²SCAN+rVV10": 1.43, "optB88-vdW": 1.51, "RPBE": 1.97, "range": "0.54 eV, 34% of their mean size (0.08 eV without RPBE)"}, "clean": {"rev-vdW-DF2": 0.33, "r²SCAN+rVV10": 0.23, "optB88-vdW": 0.37, "RPBE": 0.88}}, "top_above_the_free_molecule_eV": {"covered": {"rev-vdW-DF2": -1.03, "r²SCAN+rVV10": -1.57, "optB88-vdW": -1.02, "RPBE": 1.82, "range": "3.39 eV, 249% of their mean size (0.55 eV without RPBE)", "signs": "differ, but only by RPBE's"}, "clean": {"rev-vdW-DF2": -3.04, "r²SCAN+rVV10": -3.66, "optB88-vdW": -3.05, "RPBE": -0.48}}, "rise_of_the_top_from_the_clean_face_eV": {"rev-vdW-DF2": 2.01, "r²SCAN+rVV10": 2.09, "optB88-vdW": 2.02, "RPBE": 2.29, "range": "0.28 eV, 13% of their mean size (0.08 eV without RPBE)", "signs": "agree"}, "entrance": "PET-MAD pressed the molecule through the layer onto the slab and lifted it off in several ways, and DFT relaxed only the highest point of the lowest one or two, with the height of its centre held and springs that keep its bonds from stretching far, which can raise it. A point whose layer then moved by over 0.8 Å is passed over, so the easiest way in may be lower. It lay 2.0 Å from the slab, and at -0.39 eV against the free molecule in rev-vdW-DF2. So no clear barrier over the gas was seen, but the potential may hide one further in. The layer moved by up to 0.5 Å in that relaxation, so a point further in may lie higher.", "rates": {"about": "By transition-state theory, at kT/h over the highest in free energy of the top and the two sides, with no tunnelling, diffusion or count of equivalent paths. Where two fragments meet, a constant is per site, and is to be multiplied by both coverages. The adsorbate's atoms vibrate harmonically on a rigid slab, with imaginary modes and those under 50 cm⁻¹ raised to that, which understates the entropy of what is loosely bound. They leave out the layer's own vibrations and the entropy of its arrangements. The products apart have no energy here, so no rise to them is counted.", "°C": [200, 300, 400], "forward": {"rev-vdW-DF2_zero_point_change_to_the_top_eV": -0.05, "rev-vdW-DF2_prefactor_over_the_top_at_300_°C_per_s": "2.5e+12", "log10_rate_constant_per_s": {"rev-vdW-DF2": [-2.4, 0.2, 2.1], "r²SCAN+rVV10": [-2.3, 0.3, 2.1], "optB88-vdW": [-3.2, -0.4, 1.5], "RPBE": [-8.1, -4.5, -2.0], "range": [5.8, 4.8, 4.1], "range_without_RPBE": [0.9, 0.7, 0.6]}}, "from_the_gas": {"about": "Of an ideal gas that is trapped at every collision, and then either leaves or takes this step, on 15 sites a nm². It assumes a free way to where the path begins, which may be a ready hole in the layer, so the real chance may be orders of magnitude lower.", "collisions_per_site_and_s_at_10_Pa": [5100.0, 4600.0, 4300.0], "log10_chance_per_collision_if_the_way_in_is_free": {"rev-vdW-DF2": [0.0, 0.0, 0.0], "r²SCAN+rVV10": [0.0, 0.0, 0.0], "optB88-vdW": [0.0, 0.0, 0.0], "RPBE": [-26.2, -22.8, -20.3], "range": [26.2, 22.8, 20.3], "range_without_RPBE": [0.0, 0.0, 0.0]}}}, "in_rev-vdW-DF2": {"apart": {"Rh(EtCp)(CO)2*": "Rh to 3 Rh; C to 1 Rh (×2)"}, "along_the_path": {"before": {"eV_against_the_top_on_the_structures_mesh": -0.23, "parting_Rh1–C10_Å": 2.54, "bonded": "Rh to 4 Rh; C to 1 Rh (×6)"}, "top": {"eV_against_the_top_on_the_structures_mesh": 0.0, "parting_Rh1–C10_Å": 2.77, "bonded": "Rh to 3 Rh; C to 1 Rh (×5)"}, "after": {"eV_against_the_top_on_the_structures_mesh": -0.73, "parting_Rh1–C10_Å": 3.41, "bonded": "Rh to 3 Rh; C to 1 Rh (×5)"}}, "at_the_top": {"bonds_to_the_slab_Å": {"Rh1–Rh(s)": [2.56, 2.81, 2.9], "C9–Rh(s)": [2.16], "C10–Rh(s)": [2.19], "C12–Rh(s)": [2.15], "C14–Rh(s)": [2.18], "C16–Rh(s)": [2.17]}, "own_bonds_Å": {"C2–C6": 1.53, "C6–C9": 1.53, "C9–C10": 1.49, "C10–C12": 1.44, "C12–C14": 1.47, "C9–C16": 1.48, "C14–C16": 1.43, "Rh1–C18": 1.86, "C18–O19": 1.17, "Rh1–C20": 1.82, "C20–O21": 1.18}, "bader_charge_e": -0.43, "bader_charges_e": {"Rh1": 0.3, "C2": 0.01, "C6": 0.06, "C9": -0.06, "C10": -0.12, "C12": -0.08, "C14": -0.08, "C16": -0.08, "C18": 0.91, "O19": -1.14, "C20": 0.89, "O21": -1.15}, "work_function_eV": {"the_layer_alone": 3.68, "with_it": 3.89}, "wavenumbers_cm-1": "80i 30 62 72 76 88 117 131 147 150 177 183 234 262 291 305 344 349 380 392 429 471 483 557 567 582 660 744 760 778 787 803 881 887 953 973 982 1034 1048 1068 1125 1179 1217 1255 1297 1309 1338 1351 1356 1425 1437 1449 1851 1918 2767 2864 2908 2947 2976 2988 3075 3089 3149", "to_the_nearest_spectators_Å": ["H8–H(l) 2.08", "H17–N(l) 2.28", "O19–H(l) 2.43"], "structure_Å": "Rh1 0.00 0.00 2.09; C2 0.43 -5.96 3.32; H3 -0.34 -6.28 4.03; H4 0.31 -6.54 2.39; H5 1.40 -6.23 3.76; C6 0.34 -4.45 3.07; H7 0.57 -3.93 4.02; H8 -0.69 -4.15 2.81; C9 1.29 -3.87 2.02; C10 1.40 -2.39 2.06; H11 0.60 -1.88 2.65; C12 2.78 -1.99 2.07; H13 3.15 -1.06 2.51; C14 3.59 -3.21 2.03; H15 4.62 -3.26 2.38; C16 2.70 -4.33 2.02; H17 2.98 -5.30 2.42; C18 1.33 0.61 3.25; O19 2.08 1.20 3.91; C20 -1.23 1.21 2.66; O21 -1.75 2.08 3.27; Rh(s) -0.67 -1.68 -0.17; Rh(s) -1.92 0.61 0.13; Rh(s) 0.70 0.65 -0.28; Rh(s) 0.73 -4.02 -0.06; Rh(s) 2.01 -1.64 0.10; Rh(s) 3.41 -3.98 0.00; H(l) -2.00 -5.60 2.10; N(l) 3.37 -7.13 1.11; H(l) 3.47 2.18 2.18"}}, "doubts": ["Some of these results are doubtful; see the notes after them."], "notes_on_the_results": {"doubts": ["On PET-MAD 13 of 112 starts of Rh(EtCp)(CO)2* on the clean face broke up, so it may split as it lands. Its state is only the lowest that stayed whole."]}, "run_times": ["a search for a fragment's layers with the learned potential PET-MAD (162 atoms): 2,649 s on 16 vCPUs (AMD EPYC).", "anneals by molecular dynamics, and relaxations with a learned potential, and not DFT (118 atoms): 111 s on one shared H100.", "relaxations with a learned potential, and not DFT (118 atoms): 1 s on one shared H100.", "rev-vdW-DF2 relaxation of a slab in our DFT code, 4 runs (118 atoms): 83 to 121 s each on 16 vCPUs (AMD EPYC).", "rev-vdW-DF2 single point on a slab in our DFT code, with a search for lower electronic states, 4 runs (118 to 139 atoms): 78 to 1,296 s each on 16 vCPUs (AMD EPYC).", "a search for a fragment's poses with the learned potential PET-MAD (121 atoms): 2,122 s on 16 vCPUs (AMD EPYC).", "a search for a step's saddles with the learned potential PET-MAD, 2 runs (121 to 139 atoms): 4,442 to 6,717 s each on 16 vCPUs (AMD EPYC).", "a search for a fragment's poses among spectators with the learned potential PET-MAD (139 atoms): 1,881 s on 16 vCPUs (Intel Xeon).", "rev-vdW-DF2 search for a saddle and its ends in our DFT code, with the learned potential PET-MAD choosing the steps (139 atoms): 2,920 s on 16 vCPUs (AMD EPYC).", "r²SCAN+rVV10 single point on a slab in our DFT code, with a search for lower electronic states, 2 runs (118 to 139 atoms): 411 to 749 s each on 16 vCPUs (AMD EPYC, Intel Xeon).", "optB88-vdW single point on a slab in our DFT code, with a search for lower electronic states, 2 runs (118 to 139 atoms): 135 to 148 s each on 16 vCPUs (AMD EPYC).", "RPBE single point on a slab in our DFT code, with a search for lower electronic states, 2 runs (118 to 139 atoms): 114 to 116 s each on 16 vCPUs (AMD EPYC).", "rev-vdW-DF2 force constants of an adsorbate by finite differences in our DFT code, 4 runs (139 atoms): 1,194 to 3,311 s each on 16 vCPUs (AMD EPYC, Intel Xeon)."]}